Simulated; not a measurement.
{"formula": "AgTe", "space_group": "Pnma", "property": "relaxed structure and ground state", "method": {"name": "vdW-DF-cx", "program": "VASP 6.6.1", "in_general": "The crystal is relaxed with density functional theory in VASP, a plane-wave PAW code, using vdW-DF-cx, a nonlocal van der Waals functional, with spin. DFT starts from a learned potential's guess (PET-MAD or PET-OMat) where that lies near the starting structure, and from the starting structure too where the guess goes far. A few collinear magnetic orders are tried wherever a moment survives, and the relaxation keeps the starting symmetry unless such an order lowers it. All this is at 0 K, for perfectly ordered crystals, without zero-point energy, spin–orbit coupling or a Hubbard U. VASP gives the energies, forces and stresses, and our own optimiser moves the atoms and the cell, with the stress corrected for the finite cutoff.", "caveats": ["Spin–orbit coupling, which is left out, may narrow or close this gap. In our tests on 257 tellurides, pooled over methods from PBE and r²SCAN to hybrids and G₀W₀, it took 0.2 eV off the gap in the median, and up to 0.6."]}, "structure": {"cell": {"a": 19.994, "b": 8.85, "c": 4.495}, "sites": [["Ag", "4c", 0.0551, 0.25, 0.2062], ["Ag", "4c", 0.348, 0.25, 0.2446], ["Ag", "8d", 0.0631, 0.0101, 0.6615], ["Te", "4c", 0.2433, 0.25, 0.8215], ["Te", "4c", 0.466, 0.25, 0.8033], ["Te", "8d", 0.1599, 0.0274, 0.1083]], "relaxed_in": "vdW-DF-cx", "starting_structure": "a measured one from the Crystallography Open Database", "before_relaxation": {"space_group": "Pnma", "cell": {"a": 20.1, "b": 8.882, "c": 4.614}, "sites": [["Ag", "4c", 0.0513, 0.25, 0.1669], ["Ag", "4c", 0.3442, 0.25, 0.2433], ["Ag", "8d", 0.0656, 0.0201, 0.6499], ["Te", "4c", 0.2368, 0.25, 0.851], ["Te", "4c", 0.4664, 0.25, 0.8417], ["Te", "8d", 0.1578, 0.0228, 0.0999]]}}, "values": {"volume_Å3_per_atom": 24.86, "density_g_per_cm3": 7.87, "formation_energy_eV_per_atom": 0.0, "band_gap_eV": 0.21, "least_direct_gap_eV": 0.32, "magnetic_order": "none"}, "measured": ["Measured at an unlisted temperature: a = 20.100 Å, b = 8.882 Å and c = 4.614 Å (Bindi et al., American Mineralogist 89, 1043, 2004; COD 9003495). The relaxed volume is 3.4% smaller. In the measured cell, the relaxed fractional coordinates put every atom within 0.20 Å of its measured place."], "notes_on_the_results": {"notes": ["Relaxed AgTe: space group Pnma, 32 atoms in the primitive cell, 24.86 Å³ per atom, 7.87 g/cm³", "Neighbours: Ag1 has 4 Te (1 at 2.83, 1 at 2.90 and 2 at 2.91 Å) and 6 Ag (2 at 2.95, 2 at 3.24 and 2 at 3.35 Å). Ag2 has 6 Te at 2.83 to 3.45 Å and 2 Ag at 2.93 Å [2 more Te at 3.77 Å]. Ag3 has 4 Te at 2.79 to 3.15 Å and 5 Ag at 2.92 to 3.35 Å [1 more Te at 3.74 Å]. Te1 has 2 Ag at 2.83 and 3.33 Å and 4 Te (2 at 2.89 and 2 at 3.27 Å). Te2 has 8 Ag at 2.83 to 3.45 Å. Te3 has 4 Ag at 2.79 to 3.15 Å and 2 Te at 2.89 and 3.27 Å.", "Formation energy: 0.000 eV per atom, from fcc Ag (space group Fm-3m) and trigonal Te (space group P3_121).", "Magnetism: no moments survive from a start with parallel spins.", "Band gap (vdW-DF-cx): 0.21 eV, indirect, from a point near k = (0, 0, 0.1) to the zone-boundary point k = (0, 0.5, 0.5). The least direct gap is 0.32 eV, at Γ. Spin–orbit coupling, which is left out, may narrow or close this gap. In our tests on 257 tellurides, pooled over methods from PBE and r²SCAN to hybrids and G₀W₀, it took 0.2 eV off the gap in the median, and up to 0.6. Here k is in the reciprocal axes of the conventional cell."]}, "run_times": {"this_calculation": ["The learned potential PET-MAD, first guess at the structure, which DFT may not use (32 atoms): 17 s on 4 vCPUs (Intel Xeon).", "VASP, vdW-DF-cx single point, 3 runs (32 atoms): from 4.8 min (8 k-points, spin-polarised, light settings) to 7.8 min (48 k-points) on 32 vCPUs, summing to 18 min.", "The learned potential PET-OMat, finite-difference Hessian to precondition DFT's relaxation (32 atoms): 12 s on 4 vCPUs (Intel Xeon).", "VASP, vdW-DF-cx relaxation (32 atoms, 12 k-points, 7 steps): 22 min on 32 vCPUs (AMD EPYC).", "VASP, vdW-DF-cx single point with band energies (32 atoms, 30 k-points, bands at 78 k-points): 23 min on 32 vCPUs (AMD EPYC).", "Together these used 34 vCPU-hours."]}}